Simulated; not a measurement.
{"material": "amorphous Ag₅Te₇₀Se₂₅", "family": "infrared chalcogenide glasses", "design": {"base": "Te", "second": "Ag", "second_percent": 5, "third": "Se", "third_percent": 25, "fourth": null, "fourth_percent": 0}, "nominal_atomic_percent": {"Ag": 5.0, "Se": 25.0, "Te": 70.0}, "method": "One cell of this glass, which learned potentials quenched from the melt and DFT then relaxed. One cell's values scatter about the glass's. The melts were cooled under a load, which was chosen to bring six trial glasses near their measured densities. So fast a quench leaves more disorder than a real glass has, and the composition may really crystallise or unmix. VASP then calculated the cells in r²SCAN+rVV10 at one k-point, without spin. A cell counts as relaxed if no force is over 0.15 eV/Å. A learned potential proposes how the ions follow a strain or a field, and directions in which it slides are pinned. That can leave one cell's modulus a fifth too high. The moduli are Voigt's averages, an upper bound. Neighbours are counted within 0.4 Å of the sum of their covalent radii but not across four-membered rings, and their means are over the atoms. The mean bond length averages each kind of bond's median. The formation energy is from the elements' crystals and molecules, whose runs had their own cutoff and k-meshes, with no correction. The electrons' responses are plain r²SCAN's. The spectrum is of independent electrons on a finer mesh, with the empty bands raised by HSE06's shift. Tauc's line is fitted where α is 100,000 to 400,000 per cm. The index is at 1550 nm, from that spectrum alone. The index leaves out the defects' absorption, below the Tauc gap or under 0.25 eV in r²SCAN. A nearly gapless cell's index can be a fifth from the others'.", "check_against_measurements": {"summary": "Against measurements on chalcogenide films and glasses, this method's mean error, and its root-mean-square error in a change, were: density 3% low and 4% (32 cases, and 1 with no value); Young's modulus 14% low and 20% (32 cases); index 7% high and 11% (18 cases); dielectric constant κ 4% high and 24% (8 cases, and 2 with no value); Tauc gap 22% low and 29% (27 cases). Over amorphous materials of all sorts, they were 1% high and 2% for 50 bond lengths, and 1% high and 13% for 53 coordination numbers. Between like materials the Tauc gap did no better than predicting no change. There were too few cases to judge dielectric constant κ. No formation energy or thermal conductivity was compared.", "properties": {"density": {"bar": "met", "least_change_taken_as_resolved": "10%"}, "Young's modulus": {"bar": "missed, with an error in a change of 20%, against a bar of 13% and 44% for predicting no change", "least_change_taken_as_resolved": "22%"}, "refractive index": {"bar": "missed, with an error in a change of 11%, against a bar of 3.5% and 22% for predicting no change", "least_change_taken_as_resolved": "13%"}, "mean bond length": {"bar": "missed, with an error in a change of 2.7% among films, against a bar of 2% and 22% for predicting no change", "least_change_taken_as_resolved": "4%"}, "mean coordination number": {"bar": "missed, with an error in a change of 13% (15% among films), against a bar of 10% and 69% for predicting no change", "least_change_taken_as_resolved": "17%"}}, "failed": {"Tauc gap, between like materials": "an error in a change of 29%, against a bar of 9% and 24% for predicting no change"}}, "atoms_in_the_cell": {"Ag": 6, "Se": 25, "Te": 71}, "density_g_per_cm3": 5.765, "youngs_modulus_gpa": 20.071, "mean_coordination": 2.647, "mean_bond_length_angstrom": 2.769, "formation_energy_ev_per_atom": 0.1, "refractive_index": 4.741, "bulk_modulus_gpa": 17.675, "shear_modulus_gpa": 7.656, "hse06_gap_between_levels_at_gamma_ev": 0.251, "failures": ["It gave no response to a field. Its gap in r²SCAN is under 0.25 eV, which is too narrow for a finite field."], "structure_from_the_learned_potential": {"cubic_cell_side_angstrom": 14.717, "positions_angstrom": {"Ag": [[6.621, 6.489, 5.756], [3.49, 7.813, 13.464], [5.775, 2.817, 11.556], [5.055, 7.411, 11.121], [11.169, 0.462, 14.245], [12.137, 0.43, 7.947]], "Se": [[3.293, 4.514, 5.488], [2.676, 13.884, 14.531], [9.626, 11.466, 0.274], [11.15, 6.853, 11.949], [3.618, 4.254, 12.092], [0.376, 8.968, 6.11], [11.509, 7.793, 2.058], [7.854, 4.798, 2.397], [13.549, 11.367, 2.997], [1.87, 14.628, 11.361], [11.681, 2.893, 13.407], [13.1, 3.688, 7.609], [6.696, 13.11, 9.98], [14.674, 1.011, 1.126], [6.174, 8.428, 2.193], [7.209, 4.097, 9.661], [8.294, 9.432, 10.972], [10.713, 4.978, 5.252], [14.678, 4.305, 11.371], [14.487, 12.739, 14.427], [13.944, 12.642, 9.221], [9.718, 0.238, 6.412], [3.841, 9.595, 10.452], [1.58, 6.377, 0.087], [1.223, 7.81, 11.771]], "Te": [[1.171, 9.332, 8.582], [12.923, 9.014, 0.088], [8.447, 7.379, 7.646], [0.224, 10.617, 13.083], [2.3, 13.025, 2.476], [5.879, 2.963, 0.849], [1.795, 4.418, 1.705], [13.159, 14.233, 12.565], [8.726, 0.321, 2.366], [11.535, 5.023, 9.201], [7.761, 10.158, 7.883], [6.803, 9.929, 13.136], [10.623, 11.559, 2.695], [7.562, 9.85, 5.094], [2.808, 1.909, 5.768], [2.44, 9.967, 2.343], [14.364, 6.238, 12.982], [8.988, 6.454, 4.052], [4.594, 11.777, 11.857], [10.23, 4.14, 0.422], [7.209, 2.666, 5.701], [2.805, 1.204, 2.929], [7.363, 0.652, 7.704], [2.935, 2.707, 8.784], [4.033, 7.459, 6.318], [3.076, 10.483, 14.078], [0.608, 1.304, 9.641], [11.237, 9.622, 8.66], [10.789, 9.188, 13.025], [13.548, 6.97, 6.431], [13.468, 8.478, 9.811], [9.26, 0.985, 10.83], [5.221, 13.718, 14.26], [12.211, 11.812, 5.474], [0.244, 5.559, 3.786], [1.565, 12.232, 10.27], [11.931, 1.409, 10.451], [4.102, 12.998, 8.214], [5.659, 0.826, 2.654], [11.671, 2.269, 3.522], [5.881, 13.368, 6.023], [7.591, 7.573, 0.12], [14.481, 2.686, 13.595], [7.553, 2.086, 13.493], [14.599, 9.058, 2.866], [9.138, 5.48, 12.767], [9.441, 4.232, 7.453], [10.451, 12.793, 7.655], [4.193, 6.766, 2.352], [8.772, 13.927, 14.448], [4.214, 10.071, 7.706], [11.196, 9.099, 5.903], [4.834, 10.786, 4.887], [8.144, 12.567, 3.737], [5.543, 11.275, 0.951], [5.427, 5.846, 13.442], [8.948, 12.93, 11.193], [0.529, 5.128, 7.896], [1.866, 11.824, 5.114], [13.594, 14.664, 5.646], [4.915, 0.92, 9.703], [14.246, 2.638, 4.614], [12.382, 11.965, 11.154], [7.646, 6.832, 10.338], [12.48, 5.465, 2.014], [5.45, 4.679, 3.846], [3.601, 6.323, 8.838], [12.5, 0.072, 1.946], [5.504, 4.334, 7.686], [1.311, 13.904, 6.887], [2.786, 2.299, 13.55]]}}, "structure_relaxed_by_dft": {"cubic_cell_side_angstrom": 14.984, "positions_angstrom": {"Ag": [[6.562, 6.619, 5.953], [3.364, 7.939, 13.866], [5.922, 2.847, 11.815], [4.742, 7.222, 11.231], [11.487, 0.68, 14.656], [12.531, 0.725, 7.979]], "Se": [[3.292, 4.398, 5.655], [2.964, 14.169, 14.869], [9.856, 11.922, 0.375], [11.133, 6.958, 12.241], [3.725, 4.362, 12.093], [0.346, 8.627, 6.389], [11.258, 8.095, 1.848], [7.907, 5.048, 2.514], [14.139, 12.113, 2.352], [1.946, 14.54, 11.721], [11.941, 3.072, 13.737], [12.571, 3.427, 7.853], [7.486, 13.41, 10.096], [0.285, 1.77, 0.914], [6.288, 8.689, 2.329], [7.102, 4.195, 9.791], [8.126, 9.531, 11.06], [10.584, 4.964, 5.395], [0.398, 4.607, 10.7], [14.686, 12.868, 0.089], [14.53, 12.399, 9.508], [10.032, 0.196, 6.884], [4.089, 9.658, 10.603], [1.151, 7.024, 0.392], [1.267, 8.39, 12.045]], "Te": [[0.783, 8.691, 9.041], [12.711, 9.185, 14.973], [8.43, 7.453, 7.8], [0.342, 10.658, 13.561], [2.669, 13.673, 2.577], [5.916, 2.923, 0.847], [1.921, 4.911, 1.645], [13.085, 14.166, 12.795], [8.938, 0.485, 2.465], [11.286, 4.388, 9.882], [8.0, 10.273, 8.098], [6.917, 10.221, 13.456], [10.876, 12.127, 2.694], [7.739, 10.129, 5.205], [3.047, 1.786, 5.865], [2.653, 10.447, 2.284], [0.127, 6.213, 12.952], [9.064, 6.637, 4.201], [4.863, 11.812, 11.91], [10.261, 4.189, 0.292], [7.158, 2.582, 5.998], [3.024, 1.542, 3.007], [7.45, 0.552, 8.259], [3.217, 2.431, 8.972], [3.872, 7.526, 6.378], [3.113, 10.618, 14.455], [0.877, 0.843, 9.822], [11.487, 9.69, 8.803], [10.684, 9.354, 13.073], [13.305, 7.115, 6.153], [13.242, 7.792, 9.676], [9.95, 1.709, 10.787], [5.434, 13.884, 14.366], [12.782, 12.336, 5.746], [0.151, 5.693, 3.708], [1.89, 12.114, 10.687], [12.726, 1.126, 10.754], [4.2, 12.96, 8.524], [6.155, 0.813, 2.688], [12.074, 2.459, 3.431], [6.015, 13.65, 6.418], [7.472, 7.803, 0.22], [14.917, 2.973, 13.537], [7.703, 2.313, 13.813], [14.948, 9.712, 2.393], [9.064, 5.669, 12.923], [9.098, 4.143, 7.454], [11.013, 13.017, 7.818], [4.232, 6.899, 2.432], [9.052, 14.408, 14.779], [4.337, 10.13, 7.811], [11.363, 9.063, 5.939], [4.765, 11.16, 5.09], [8.457, 12.629, 4.081], [5.822, 11.539, 0.905], [5.221, 5.985, 13.679], [9.55, 13.863, 11.502], [0.023, 4.339, 8.177], [1.964, 12.079, 5.093], [14.149, 14.786, 5.864], [5.116, 0.764, 10.135], [14.432, 3.22, 4.704], [12.871, 11.722, 11.329], [7.49, 6.963, 10.481], [12.132, 5.717, 1.848], [5.602, 4.889, 3.918], [3.276, 6.372, 8.862], [13.289, 0.471, 1.807], [5.294, 4.414, 7.844], [1.583, 13.922, 7.255], [2.754, 2.405, 13.46]]}}, "run_times": ["melt and quench on the learned potential PET-MAD-S 1.6 (with VASP's single points, to correct its pressure), 6 runs (98 to 102 atoms): 4,357 to 7,847 s each on 4 vCPUs (AMD EPYC).", "r²SCAN+rVV10 relaxation in VASP, 6 runs (98 to 102 atoms): 1,472 to 2,664 s each on 16 vCPUs (AMD EPYC, Intel Xeon).", "r²SCAN response to a field in VASP (98 atoms): 9,855 s on 16 vCPUs (AMD EPYC).", "a step, with no result: 353 s on 16 vCPUs (AMD EPYC).", "r²SCAN+rVV10 elastic constants in VASP, with no result: 295 s on 16 vCPUs (Intel Xeon).", "HSE06 levels in VASP, 4 runs (98 to 102 atoms): 313 to 437 s each on 16 vCPUs (AMD EPYC).", "r²SCAN optical spectrum in VASP, 4 runs (98 to 102 atoms): 521 to 1,425 s each on 16 vCPUs (AMD EPYC).", "r²SCAN response to a field in VASP, with no result, 3 runs: 130 to 150 s each on 16 vCPUs (AMD EPYC).", "r²SCAN+rVV10 elastic constants in VASP, 5 runs (98 to 102 atoms): 1,248 to 1,903 s each on 16 vCPUs (AMD EPYC)."]}